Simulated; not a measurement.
{"formula": "Mn(N2H5)2(SO4)2", "space_group": "P-1", "property": "refractive index and optical absorption", "method": {"name": "r²SCAN+U+rVV10 by independent particles, moved to HSE06's gap, without excitons, local fields, phonons or spin–orbit coupling", "program": "dft", "known_error": "We have no test on magnets, and in our tests on 54 other crystals with direct gaps over 1.2 eV, it missed the refractive index measured below the gap by 3% on average."}, "notes": ["In a magnet one shift for all transitions is crude, and those within an ion's own shell, which colour many such crystals, are missing. Local fields would lower the index and the absorption most for light polarised perpendicular to its chains.", "The onsets share the error of HSE06's gap. We have no test on such salts of divalent manganese, and in our tests on ten ionic halides without moments, to which it gave 4 to 6 eV, HSE06 was 1.1 to 2.6 eV narrower than the measured band gap.", "The remaining notes are on the crystal's structure and ground state.", "In our tests on oxides of divalent Mn or Ni, the gap in r²SCAN with a U was mostly too narrow, by up to 1.8 eV.", "r²SCAN+U+rVV10 can choose the wrong magnetic order, or give one to a crystal that really has none."], "caution": "Some of these results are doubtful; see the notes after them.", "structure": {"cell": {"a": 5.406, "b": 5.767, "c": 7.332, "alpha": 93.44, "beta": 104.29, "gamma": 99.07}, "sites": [["Mn", "1a", 0, 0, 0], ["N", "2i", 0.0697, 0.8211, 0.2674], ["N", "2i", 0.2666, 0.6756, 0.2872], ["H", "2i", 0.0951, 0.287, 0.7215], ["H", "2i", 0.1279, 0.9349, 0.3884], ["H", "2i", 0.2206, 0.5496, 0.1739], ["H", "2i", 0.2888, 0.5969, 0.4129], ["H", "2i", 0.4387, 0.7856, 0.2888], ["S", "2i", 0.3605, 0.7431, 0.7788], ["O", "2i", 0.1639, 0.7183, 0.8909], ["O", "2i", 0.3077, 0.5275, 0.6446], ["O", "2i", 0.3393, 0.9518, 0.6721], ["O", "2i", 0.3766, 0.2353, 0.0919]], "relaxed_in": "r²SCAN+U+rVV10 (U = 1.7 eV on Mn)", "starting_structure": "a measured one from the Crystallography Open Database"}, "values": {"refractive_index_at_long_wavelengths": 1.61, "electronic_permittivity": 2.59, "refractive_index_at_589_nm": 1.62, "refractive_index_at_589_nm_by_polarisation": {"at 16° from c": 1.61, "at 30° from b": 1.62, "at 22° from a": 1.63}, "birefringence_at_long_wavelengths": 0.019, "birefringence_at_589_nm": 0.02, "abbe_number": 76, "onset_of_direct_absorption_at_1_per_μm_eV": 6.68, "onset_above_band_gap_eV": 0.94, "onset_of_direct_absorption_at_10_per_μm_eV": 7.74, "direct_absorption_at_589_nm_per_μm": 0, "efficiency_of_an_ideal_solar_cell_0.5_μm_thick_by_direct_absorption_percent": 0.0}, "ground_state": {"method": "r²SCAN+U+rVV10", "program": "dft", "energy_above_hull_meV_per_atom": 91, "magnetic_order": "antiferromagnetic"}, "notes_on_the_results": {"notes": ["Every transition is moved up by 1.24 eV, which makes the least direct gap 5.88 eV, as in HSE06. The band gap in HSE06 is 5.74 eV, and without phonons nothing is absorbed between the two.", "The transition across r²SCAN+U+rVV10's least direct gap is forbidden or nearly so: its Kane energy 2|p|²/m is under 0.01 eV. The first transition at that point whose mean Kane energy is 1 eV or more lies 3.02 eV higher.", "Direct absorption that is under 1 per μm, but can still matter in a thick piece, begins at the least direct gap of 5.88 eV.", "Some polarisation reaches 1 per μm at 6.04 eV, but from 6.11 to 6.36 eV none does, and only at 7.38 eV do they all. The first polarisation lies at 34° from a and the last at 17° from b, 73° apart. In between, the strongest absorption falls back to 0.43 per μm, at 6.18 eV.", "Up to 13 eV, the mean ε₂, smoothed, has peaks of 0.46 at 8.1 eV and 3.2 at 11.5 eV.", "A weaker band lies below the main absorption, and the onset at 1 per μm may be either's."]}, "run_times": {"this_property": ["HSE06 single point with band energies (50 atoms, 12 k-points, bands at 4 k-points, spin-polarised): 75 s on 16 vCPUs (AMD EPYC).", "r²SCAN+U+rVV10 single point with independent-particle optics, 2 runs (50 atoms, 96 k-points, spin-polarised): 73 s (1 k-point for the optics, 88 empty bands) and 59 min (122 empty bands) on 16 vCPUs (AMD EPYC).", "Together these used 16 vCPU-hours."]}}